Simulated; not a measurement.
{"formula": "RbTl2HoBr6", "space_group": "R3", "property": "effective masses", "method": {"name": "r²SCAN+rVV10 without spin–orbit coupling or phonons, as the bare bands' conductivity masses, averaged over each edge's carriers at 300 K", "program": "Our DFT code and BoltzTraP2 26.3.1"}, "notes": ["A carrier's mass is the harmonic mean over directions.", "The distance to the next band is the least at one k-point, among the states within 0.1 eV of the edge.", "Spin–orbit coupling on its heavy atoms can change the masses markedly.", "Real 4f levels, which are left out, can lie within the gap, and then take the place of a band edge.", "Coordinates of k are in the reciprocal axes of the conventional cell.", "The remaining notes are on the crystal's structure and ground state.", "Ho is calculated as trivalent, with its 4f electrons held in the core, so their moment and levels are left out. Its PAW file is pslibrary's, regenerated with an added f projector that was set by agreement with VASP.", "The gap in r²SCAN+rVV10 is usually too narrow, but the 4f levels that are left out, above all Pr's and Tb's, can really lie inside a wide gap, and make the real one narrower still.", "With spin–orbit coupling a gap in r²SCAN+rVV10 is usually too narrow, so it needn't be nearer the real one than the gap without.", "The ground state's values with spin–orbit coupling are our DFT code's without it, plus the changes that VASP finds in r²SCAN, since our DFT code can't add it with our PAW files that hold 4f electrons in the core."], "caution": "Some of these results are doubtful; see the notes after them.", "structure": {"cell": {"a": 8.217, "c": 19.246}, "sites": [["Rb", "3a", 0, 0, 0], ["Tl", "3a", 0, 0, 0.2154], ["Tl", "3a", 0, 0, 0.7353], ["Ho", "3a", 0, 0, 0.5155], ["Br", "9b", 0.0002, 0.7344, 0.606], ["Br", "9b", 0.0754, 0.3614, 0.1055]], "relaxed_in": "r²SCAN+rVV10", "starting_structure": "a calculated one from the Alexandria database"}, "values": {"electron_mass_mₑ": 1.3, "electron_masses_by_direction_mₑ": {"in the ab plane": 1.6, "along c": 0.91}, "electron_density_of_states_mass_mₑ": 3.9, "effective_density_of_conduction_states_at_300_K_per_cm3": 2e+20, "conduction_bottom_at": "near k = (0.15, 0.36, 0.9)", "distance_to_the_next_conduction_band_eV": 0.16, "hole_mass_mₑ": 3.8, "hole_masses_by_direction_mₑ": {"in the ab plane": 2.8, "along c": 15}, "hole_density_of_states_mass_mₑ": 4.4, "effective_density_of_valence_states_at_300_K_per_cm3": 2.3e+20, "valence_top_at": "Γ", "distance_to_the_next_valence_band_eV": 0.15}, "ground_state": {"method": "r²SCAN+rVV10", "program": "our DFT code", "energy_above_hull_meV_per_atom": 40, "magnetic_order_without_4f_moments": "none"}, "notes_on_the_results": {"notes": ["The remaining notes are on the crystal's structure and ground state.", "The crystal's relaxation moved far from the starting structure.", "The ground state's band edges weren't searched for again with spin–orbit coupling, so its gap with that may be too wide."], "on_the_method": {"known_error": "We have no test on bands as narrow as its holes', whose masses depend strongly on the functional, and whose real carriers often hop as small polarons."}}, "run_times": {"this_property": ["Our DFT code, r²SCAN+rVV10 single point with band energies, 2 runs (10 atoms, 3×3×3 k-mesh): 14 s (bands at 1 k-point) and 29 s (bands at 30 k-points) on 4 vCPUs (Intel Xeon).", "Our DFT code, r²SCAN+rVV10 single point with band energies, 4 runs (10 atoms, 3×3×3 k-mesh): from 16 s (bands at 247 k-points) to 36 s (bands at 320 k-points) on 16 vCPUs, summing to 89 s.", "BoltzTraP2, band interpolation and Boltzmann transport (10 atoms, 6 bands, 468 irreducible k-points): 5 s on 4 vCPUs (AMD EPYC).", "Together these used 27 vCPU-minutes."]}}